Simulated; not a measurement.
{"formula": "Sr3Fe2OsO9", "space_group": "P-3m1", "property": "orbital make-up of the electronic states", "method": {"name": "r²SCAN+U (U = 2.5 eV on Fe), with Löwdin's projections of the states", "program": "our DFT code", "known_error": "In our tests on eleven compounds of Cr to Ni, VASP's U, which acts on other orbitals than our DFT code's, gave the d states 1 to 9 points more of the valence edge, in one made the lowest empty state another band's, and moved the d states' centre up by up to 0.4 eV and the anion's p down by up to 0.6 in the five where those were compared, while another choice of orbitals often changes a share by 10 to 60% of itself."}, "notes": ["Our DFT code projects the states on free atoms' orbitals, made orthogonal by Löwdin's method, and our own script averages over energy, so counts and shares are approximate.", "A shell's centre is the mean energy of the middle 80% of its filled states, over all its element's atoms, and its marks are the means around their 10% and 90% points. Its count includes its share of the bonds, so a formally empty shell has one too.", "What a shell has below the lowest energy that is counted, as in the 2s bands of N, O and F, is left out, so its count can be short.", "Energies are from the Fermi level, and states are counted down to −12 eV. A shell may have gaps between its marks, so its centre is a mean and needn't be a level. Weight in a distant band can pull a mark far out, and the centre too.", "The U lowers the filled states of the shell that it acts on and raises the empty ones, so these figures depend on its size.", "Densities of states are of both spins, and are converged to about 5%, except beside narrow peaks and in dips. Those at the Fermi level are averaged over about 0.1 eV, so beside a steep edge they take in its tail.", "The rest of the states lies in shells that aren't named, such as most elements' outer s, or in no orbital, as between the atoms. Most metals' empty p shells aren't projected on, so their neighbours' counts and shares take in part of that weight.", "The empty d shell of Sr is projected on for the shares, and not for the counts.", "The d shell of Sr is wide enough to take in part of the neighbours' states, so its weight at the Fermi level can be too high.", "These states are calculated without spin–orbit coupling, which would split Os 5d.", "The remaining notes are on the crystal's structure and ground state.", "The magnetic orders were compared without spin–orbit coupling, which is strong on Os, and can change which is lowest.", "r²SCAN+U can choose the wrong magnetic order, or give one to a crystal that really has none."], "caution": "The crystal's structure or ground state is in some doubt; see the notes after the results.", "structure": {"cell": {"a": 5.562, "c": 6.844}, "sites": [["Sr", "1a", 0, 0, 0], ["Sr", "2d", "1/3", "2/3", 0.3201], ["Fe", "2d", "1/3", "2/3", 0.8459], ["Os", "1b", 0, 0, 0.5], ["O", "3e", 0.5, 0, 0], ["O", "6i", 0.1627, 0.8373, 0.6599]], "relaxed_in": "r²SCAN+U (U = 2.5 eV on Fe)", "starting_structure": "a calculated one from the Alexandria database"}, "values": {"filled_shells": {"Fe 3d": {"electrons_per_atom": 5.7, "centre_eV": -6.03, "lower_mark_eV": -7.6, "upper_mark_eV": -2.0}, "Os 5d": {"electrons_per_atom": 5.0, "centre_eV": -5.66, "lower_mark_eV": -7.6, "upper_mark_eV": -0.4}, "O 2p": {"electrons_per_atom": 5.1, "centre_eV": -3.53, "lower_mark_eV": -6.8, "upper_mark_eV": -1.5}}, "states_at_the_fermi_level_per_eV_per_atom": 0.3, "mean_states_per_eV_per_atom_in_ranges_from_the_fermi_level": {"−1.5 to 0 eV": 0.26, "−0.3 to 0 eV": 0.21, "0 to 0.3 eV": 0.22, "0 to 1.5 eV": 0.18}, "shares_at_the_fermi_level_percent": {"O 2p": 51, "Os 5d": 43, "Sr 4d": 3, "Fe 3d": 1, "the rest": 2}, "states_at_the_fermi_level_per_eV_per_atom_of_its_element": {"Sr 4d": 0.047, "Fe 3d": 0.028, "Os 5d": 1.95, "O 2p": 0.26}}, "ground_state": {"method": "r²SCAN+U", "program": "our DFT code", "energy_above_hull_meV_per_atom": 0, "magnetic_order": "antiferromagnetic"}, "notes_on_the_results": {"notes": ["Within 1.5 eV of the Fermi level the density of states, per eV and atom and averaged over about 0.1 eV, is highest (0.71) at −1.25 eV. Unaveraged, it is under 0.002, as in a gap or a very light band, from about +0.18 to +0.68 eV.", "The remaining notes are on the crystal's structure and ground state.", "The Os ions lie on a symmetry axis and, by a rough count from the net moment, may have their d level partly filled. Uniform strains that split it led to no clearly lower state, but no run started from a Jahn–Teller distortion that alternates from ion to ion. So r²SCAN+U could have missed a gap that needs such a distortion, or an order of the orbitals or charges.", "The electrons with a U may settle in several states, and this is the lowest that a search found in this cell.", "The ground state's Fermi level lies about 0.6 eV above a gap of about 0.4 eV, with 4 electrons between them for every 30 atoms, and about 0.2 eV below a gap of about 0.6 eV, with 2 holes between them for every 30 atoms.", "The crystal comes out as a metal with its U, which suits insulators: a U favours moments, and an order of charges or orbitals that would open a gap can be missed."]}, "run_times": {"this_property": ["Our DFT code, r²SCAN+U single point with density of states, 2 runs (30 atoms, 192 k-points, 980-point k-mesh for the density of states, spin-polarised): 91 s to 1.9 min each on 16 vCPUs.", "Of these, the runs added for the analysis of the shells (methods run: r²SCAN+U) used 24 vCPU-minutes.", "Of these, the runs added for the analysis of the Fermi level (methods run: r²SCAN+U) used 30 vCPU-minutes.", "A calculation may also rest on runs that weren't added for it."]}}